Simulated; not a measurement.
{"material": "monolayer HfS₂ on Bi(0001)", "family": "contacts to monolayer semiconductors", "design": {"channel": "HfS2", "contact": "Bi", "face": null}, "system": "monolayer HfS₂ on Bi(0001)", "channel": "HfS₂", "contact": "Bi", "contact_structure": "arsenic type", "contact_face": "(0001)", "method": "One unstrained sheet on a slab of the contact, relaxed in r²SCAN+rVV10 by our DFT code, with 0.1 eV of Gaussian smearing, from a structure that the learned potential PET-MAD had chosen and relaxed. The free sheet's HSE06 band edges, with spin–orbit shifts from r²SCAN in VASP, are placed by the electrostatic potential at the sheet's innermost atoms. The values are the cells' weighted mean.", "check_against_measurements": {"summary": "Against published spectra of 18 monolayers on clean conductors (such as those of Bruix et al.), hole barriers were 0.20 eV off (root mean square, and 0.64 at worst), and the change from one channel to another 0.13 eV off, while three monolayer transistors' electron barriers (Xing et al. and Liu et al.) were 0.16 to 0.63 eV under the calculated ones. The change from one contact to another is much less sure: in those spectra it was 0.23 eV off, no better than predicting no change (0.20), and in devices, mostly of thicker flakes that were calculated as one sheet, it was 0.34 eV off against 0.42, a gain that rests on one laboratory's series, with only 5 of 14 large calculated changes measured at half their size or more. One more measured contact gave no result, as its relaxation didn't settle. A later comparison, with one spectrum each of MoSSe, WSSe, PtTe₂, phosphorene, arsenene and PbI₂ (such as that of Sakano et al.), was worse: their hole barriers were 0.38 eV off (0.73 for phosphorene), and a change of channel 0.41 eV, against 0.73 for predicting none. Beyond those, only the dichalcogenides of Mo and W, PtSe₂, InSe and GaSe were compared. The other properties, the metallic compounds and most of the other contacts weren't.", "properties": {"electron barrier": {"bar": "missed, with an error of 0.23 eV in a change of contact in spectra, against 0.20 for predicting no change, though it met the bar in devices and, over all the spectra, for a change of channel", "least_change_taken_as_resolved": "0.45 eV"}, "hole barrier": {"bar": "missed, with an error of 0.23 eV in a change of contact in spectra, against 0.20 for predicting no change, though it met the bar in devices and, over all the spectra, for a change of channel", "least_change_taken_as_resolved": "0.45 eV"}}, "failed": {"a barrier's change between two contacts, against spectra": "an error in a change of 0.23 eV, against a bar of 0.40 and 0.20 for predicting no change, though it beat that against devices"}}, "limits": "This is an ideal, clean and static contact to an undoped sheet, unlike a metal that is evaporated straight onto one. The free sheet's edges are moved rigidly, which leaves out the contact's screening of the gap and the mixing of their states. Barriers read from transistors can be far lower. Only pure Fe, Co and Ni have spin, and no charge density wave is looked for. The sheet can shift one thin slab's work function by up to about 0.3 eV.", "definitions": "The electron barrier is the sheet's conduction edge less the Fermi level, and the hole barrier the Fermi level less its valence edge. The spacing is between the two facing planes of atoms. The work of separation parts the two without letting either relax.", "free_sheet": {"structure": "1T", "lattice_A": [3.633, 3.633], "ionisation_energy_eV": 6.946, "electron_affinity_eV": 4.893}, "values": {"electron_barrier_eV": 0.228, "hole_barrier_eV": 1.825, "work_function_of_slab_underside_eV": 4.22, "vacuum_level_change_on_adding_sheet_eV": 0.857, "rigid_work_of_separation_J_per_m2": 0.295, "spacing_between_outer_planes_A": 3.158}, "cells": [{"contact_thickness": "6 planes", "contact_strains": [0.0115, 0.0115], "area_A2": 217.21, "weight": 0.5, "values": {"electron_barrier_eV": 0.227, "hole_barrier_eV": 1.826, "work_function_of_slab_underside_eV": 4.235, "vacuum_level_change_on_adding_sheet_eV": 0.842, "rigid_work_of_separation_J_per_m2": 0.296, "spacing_between_outer_planes_A": 3.152}, "largest_force_eV_per_A": 0.022, "structure_from_learned_potential": {"cell_A": [[-1.817, -15.732, 0.0], [12.716, -9.439, 0.0], [0.0, 0.0, 29.906]], "symbols": ["Hf", "S", "S", "Hf", "S", "S", "Hf", "S", "S", "Hf", "S", "S", "Hf", "S", "S", "Hf", "S", "S", "Hf", "S", "S", "Hf", "S", "S", "Hf", "S", "S", "Hf", "S", "S", "Hf", "S", "S", "Hf", "S", "S", "Hf", "S", "S", "Hf", "S", "S", "Hf", "S", "S", "Hf", "S", "S", "Hf", "S", "S", "Hf", "S", "S", "Hf", "S", "S", "Bi", "Bi", "Bi", "Bi", "Bi", "Bi", "Bi", "Bi", "Bi", "Bi", "Bi", "Bi", "Bi", "Bi", "Bi", "Bi", "Bi", "Bi", "Bi", "Bi", "Bi", "Bi", "Bi", "Bi", "Bi", "Bi", "Bi", "Bi", "Bi", "Bi", "Bi", "Bi", "Bi", "Bi", "Bi", "Bi", "Bi", "Bi", "Bi", "Bi", "Bi", "Bi", "Bi", "Bi", "Bi", "Bi", "Bi", "Bi", "Bi", "Bi", "Bi", "Bi", "Bi", "Bi", "Bi", "Bi", "Bi", "Bi", "Bi", "Bi", "Bi", "Bi", "Bi", "Bi", "Bi", "Bi", "Bi", "Bi", "Bi", "Bi", "Bi", "Bi"], "positions_A": [[5.16, -20.495, 21.323], [5.172, -18.405, 22.76], [6.975, -19.445, 19.86], [3.338, -17.346, 21.369], [3.348, -15.236, 22.772], [5.142, -16.307, 19.879], [1.518, -14.197, 21.358], [1.532, -12.081, 22.746], [3.325, -13.17, 19.863], [10.605, -23.636, 21.407], [10.607, -21.507, 22.773], [12.402, -22.614, 19.91], [8.792, -20.493, 21.322], [8.777, -18.404, 22.76], [10.611, -19.428, 19.879], [6.972, -17.348, 21.326], [6.943, -15.268, 22.774], [8.812, -16.277, 19.915], [5.152, -14.204, 21.321], [5.137, -12.107, 22.744], [7.005, -13.164, 19.908], [3.341, -11.054, 21.296], [3.359, -8.972, 22.747], [5.179, -10.011, 19.862], [1.531, -7.904, 21.36], [1.554, -5.839, 22.843], [3.332, -6.827, 19.912], [12.424, -20.487, 21.322], [12.432, -18.407, 22.773], [14.233, -19.422, 19.865], [10.61, -17.345, 21.37], [10.588, -15.279, 22.845], [12.429, -16.252, 19.961], [8.789, -14.207, 21.409], [8.751, -12.111, 22.838], [10.634, -13.145, 20.024], [6.975, -11.062, 21.353], [6.963, -8.957, 22.767], [8.831, -10.036, 19.953], [5.164, -7.911, 21.319], [5.192, -5.828, 22.774], [6.987, -6.869, 19.875], [3.348, -4.76, 21.411], [3.378, -2.664, 22.845], [5.126, -3.706, 19.915], [1.524, -1.612, 21.476], [1.536, 0.523, 22.84], [3.298, -0.587, 19.958], [12.428, -14.201, 21.477], [12.424, -12.102, 22.906], [14.22, -13.136, 20.026], [10.606, -11.058, 21.474], [10.591, -8.924, 22.84], [12.42, -10.035, 20.023], [8.792, -7.912, 21.362], [8.793, -5.796, 22.756], [10.619, -6.89, 19.91], [0.013, 0.015, 16.776], [-0.911, -7.877, 16.796], [1.824, -4.219, 16.774], [0.92, -12.048, 16.812], [3.641, -8.413, 16.811], [6.368, -4.743, 16.811], [2.73, -16.26, 16.794], [5.429, -12.586, 16.812], [8.172, -8.914, 16.796], [7.242, -16.785, 16.814], [9.968, -13.112, 16.775], [9.093, -20.961, 16.812], [8.5, -6.291, 15.238], [7.527, -14.169, 15.236], [10.293, -10.478, 15.227], [9.367, -18.341, 15.238], [12.098, -14.697, 15.226], [2.13, -1.581, 15.225], [-1.499, -13.073, 15.236], [1.22, -9.437, 15.232], [3.961, -5.804, 15.235], [3.018, -13.631, 15.232], [5.755, -9.977, 15.233], [4.837, -17.856, 15.238], [10.597, -7.866, 12.714], [9.689, -15.732, 12.714], [-0.303, -2.622, 12.714], [-1.211, -10.488, 12.714], [1.514, -6.817, 12.714], [4.239, -3.146, 12.714], [0.606, -14.684, 12.714], [3.33, -11.013, 12.714], [6.055, -7.342, 12.714], [5.147, -15.208, 12.714], [7.872, -11.537, 12.714], [6.964, -19.403, 12.714], [6.358, -4.72, 11.144], [5.45, -12.586, 11.144], [8.175, -8.915, 11.144], [7.266, -16.781, 11.144], [9.991, -13.11, 11.144], [0.0, 0.0, 11.144], [9.083, -20.976, 11.144], [-0.908, -7.866, 11.144], [1.817, -4.195, 11.144], [0.908, -12.062, 11.144], [3.633, -8.391, 11.144], [2.725, -16.257, 11.144], [8.478, -6.293, 8.582], [7.569, -14.159, 8.582], [10.294, -10.488, 8.582], [9.386, -18.354, 8.582], [12.111, -14.684, 8.582], [2.119, -1.573, 8.582], [-1.514, -13.11, 8.582], [1.211, -9.439, 8.582], [3.936, -5.768, 8.582], [3.028, -13.635, 8.582], [5.753, -9.964, 8.582], [4.844, -17.83, 8.582], [4.239, -3.146, 7.0], [3.33, -11.013, 7.0], [6.055, -7.342, 7.0], [5.147, -15.208, 7.0], [7.872, -11.537, 7.0], [10.597, -7.866, 7.0], [6.964, -19.403, 7.0], [9.689, -15.732, 7.0], [12.414, -12.062, 7.0], [11.505, -19.928, 7.0], [1.514, -6.817, 7.0], [0.606, -14.684, 7.0]]}, "structure_after_dft": {"cell_A": [[-1.817, -15.732, 0.0], [12.716, -9.439, 0.0], [0.0, 0.0, 29.906]], "symbols": ["Hf", "S", "S", "Hf", "S", "S", "Hf", "S", "S", "Hf", "S", "S", "Hf", "S", "S", "Hf", "S", "S", "Hf", "S", "S", "Hf", "S", "S", "Hf", "S", "S", "Hf", "S", "S", "Hf", "S", "S", "Hf", "S", "S", "Hf", "S", "S", "Hf", "S", "S", "Hf", "S", "S", "Hf", "S", "S", "Hf", "S", "S", "Hf", "S", "S", "Hf", "S", "S", "Bi", "Bi", "Bi", "Bi", "Bi", "Bi", "Bi", "Bi", "Bi", "Bi", "Bi", "Bi", "Bi", "Bi", "Bi", "Bi", "Bi", "Bi", "Bi", "Bi", "Bi", "Bi", "Bi", "Bi", "Bi", "Bi", "Bi", "Bi", "Bi", "Bi", "Bi", "Bi", "Bi", "Bi", "Bi", "Bi", "Bi", "Bi", "Bi", "Bi", "Bi", "Bi", "Bi", "Bi", "Bi", "Bi", "Bi", "Bi", "Bi", "Bi", "Bi", "Bi", "Bi", "Bi", "Bi", "Bi", "Bi", "Bi", "Bi", "Bi", "Bi", "Bi", "Bi", "Bi", "Bi", "Bi", "Bi", "Bi", "Bi", "Bi", "Bi", "Bi"], "positions_A": [[5.16, -20.49, 21.321], [5.179, -18.401, 22.763], [6.976, -19.442, 19.845], [3.341, -17.34, 21.373], [3.357, -15.232, 22.781], [5.144, -16.301, 19.87], [1.524, -14.196, 21.36], [1.537, -12.08, 22.754], [3.331, -13.167, 19.857], [10.606, -23.64, 21.414], [10.606, -21.506, 22.778], [12.405, -22.616, 19.906], [8.793, -20.492, 21.317], [8.778, -18.406, 22.761], [10.617, -19.426, 19.87], [6.979, -17.345, 21.32], [6.949, -15.268, 22.78], [8.821, -16.269, 19.908], [5.161, -14.199, 21.323], [5.14, -12.103, 22.752], [7.013, -13.157, 19.905], [3.344, -11.052, 21.293], [3.359, -8.974, 22.757], [5.181, -10.004, 19.856], [1.532, -7.903, 21.366], [1.554, -5.842, 22.861], [3.33, -6.822, 19.914], [12.427, -20.492, 21.325], [12.432, -18.413, 22.783], [14.236, -19.42, 19.86], [10.616, -17.345, 21.372], [10.59, -15.282, 22.859], [12.434, -16.247, 19.958], [8.799, -14.202, 21.416], [8.751, -12.106, 22.852], [10.64, -13.141, 20.023], [6.978, -11.056, 21.356], [6.962, -8.951, 22.778], [8.834, -10.032, 19.949], [5.161, -7.905, 21.327], [5.196, -5.822, 22.784], [6.986, -6.867, 19.869], [3.345, -4.753, 21.424], [3.384, -2.658, 22.861], [5.121, -3.702, 19.913], [1.524, -1.609, 21.485], [1.542, 0.527, 22.854], [3.3, -0.585, 19.955], [12.433, -14.198, 21.487], [12.426, -12.099, 22.926], [14.222, -13.133, 20.028], [10.609, -11.057, 21.481], [10.589, -8.92, 22.853], [12.424, -10.034, 20.021], [8.792, -7.91, 21.365], [8.793, -5.791, 22.759], [10.622, -6.893, 19.904], [0.02, 0.034, 16.75], [-0.912, -7.887, 16.763], [1.837, -4.214, 16.748], [0.933, -12.042, 16.769], [3.642, -8.412, 16.769], [6.381, -4.728, 16.775], [2.757, -16.245, 16.764], [5.434, -12.571, 16.769], [8.164, -8.892, 16.766], [7.252, -16.783, 16.774], [9.965, -13.104, 16.748], [9.092, -20.952, 16.776], [8.5, -6.279, 15.164], [7.533, -14.163, 15.168], [10.292, -10.463, 15.18], [9.372, -18.342, 15.163], [12.103, -14.694, 15.18], [2.144, -1.567, 15.18], [-1.495, -13.064, 15.168], [1.223, -9.435, 15.156], [3.97, -5.796, 15.17], [3.03, -13.623, 15.155], [5.757, -9.965, 15.155], [4.85, -17.844, 15.163], [10.597, -7.866, 12.695], [9.689, -15.732, 12.695], [-0.303, -2.622, 12.695], [-1.211, -10.488, 12.695], [1.514, -6.817, 12.695], [4.239, -3.146, 12.695], [0.606, -14.684, 12.695], [3.33, -11.013, 12.695], [6.055, -7.342, 12.695], [5.147, -15.208, 12.695], [7.872, -11.537, 12.695], [6.964, -19.403, 12.695], [6.358, -4.72, 11.12], [5.45, -12.586, 11.12], [8.175, -8.915, 11.12], [7.266, -16.781, 11.12], [9.991, -13.11, 11.12], [0.0, 0.0, 11.12], [9.083, -20.976, 11.12], [-0.908, -7.866, 11.12], [1.817, -4.195, 11.12], [0.908, -12.062, 11.12], [3.633, -8.391, 11.12], [2.725, -16.257, 11.12], [8.478, -6.293, 8.66], [7.569, -14.159, 8.66], [10.294, -10.488, 8.66], [9.386, -18.354, 8.66], [12.111, -14.684, 8.66], [2.119, -1.573, 8.66], [-1.514, -13.11, 8.66], [1.211, -9.439, 8.66], [3.936, -5.768, 8.66], [3.028, -13.635, 8.66], [5.753, -9.964, 8.66], [4.844, -17.83, 8.66], [4.239, -3.146, 7.062], [3.33, -11.013, 7.062], [6.055, -7.342, 7.062], [5.147, -15.208, 7.062], [7.872, -11.537, 7.062], [10.597, -7.866, 7.062], [6.964, -19.403, 7.062], [9.689, -15.732, 7.062], [12.414, -12.062, 7.062], [11.505, -19.928, 7.062], [1.514, -6.817, 7.062], [0.606, -14.684, 7.062]]}}, {"contact_thickness": "8 planes", "contact_strains": [0.0115, 0.0115], "area_A2": 217.21, "weight": 0.5, "values": {"electron_barrier_eV": 0.228, "hole_barrier_eV": 1.825, "work_function_of_slab_underside_eV": 4.205, "vacuum_level_change_on_adding_sheet_eV": 0.873, "rigid_work_of_separation_J_per_m2": 0.295, "spacing_between_outer_planes_A": 3.164}, "largest_force_eV_per_A": 0.024, "structure_from_learned_potential": {"cell_A": [[-1.817, -15.732, 0.0], [12.716, -9.439, 0.0], [0.0, 0.0, 33.97]], "symbols": ["Hf", "S", "S", "Hf", "S", "S", "Hf", "S", "S", "Hf", "S", "S", "Hf", "S", "S", "Hf", "S", "S", "Hf", "S", "S", "Hf", "S", "S", "Hf", "S", "S", "Hf", "S", "S", "Hf", "S", "S", "Hf", "S", "S", "Hf", "S", "S", "Hf", "S", "S", "Hf", "S", "S", "Hf", "S", "S", "Hf", "S", "S", "Hf", "S", "S", "Hf", "S", "S", "Bi", "Bi", "Bi", "Bi", "Bi", "Bi", "Bi", "Bi", "Bi", "Bi", "Bi", "Bi", "Bi", "Bi", "Bi", "Bi", "Bi", "Bi", "Bi", "Bi", "Bi", "Bi", "Bi", "Bi", "Bi", "Bi", "Bi", "Bi", "Bi", "Bi", "Bi", "Bi", "Bi", "Bi", "Bi", "Bi", "Bi", "Bi", "Bi", "Bi", "Bi", "Bi", "Bi", "Bi", "Bi", "Bi", "Bi", "Bi", "Bi", "Bi", "Bi", "Bi", "Bi", "Bi", "Bi", "Bi", "Bi", "Bi", "Bi", "Bi", "Bi", "Bi", "Bi", "Bi", "Bi", "Bi", "Bi", "Bi", "Bi", "Bi", "Bi", "Bi", "Bi", "Bi", "Bi", "Bi", "Bi", "Bi", "Bi", "Bi", "Bi", "Bi", "Bi", "Bi", "Bi", "Bi", "Bi", "Bi", "Bi", "Bi", "Bi", "Bi", "Bi", "Bi", "Bi", "Bi"], "positions_A": [[2.22, -31.776, 25.381], [2.256, -29.694, 26.836], [4.03, -30.73, 23.918], [0.402, -28.628, 25.486], [0.434, -26.516, 26.894], [2.172, -27.583, 23.967], [-1.422, -25.476, 25.517], [-1.409, -23.332, 26.861], [0.352, -24.463, 23.982], [7.659, -34.919, 25.528], [7.648, -32.774, 26.872], [9.469, -33.91, 24.055], [5.845, -31.773, 25.393], [5.845, -29.666, 26.801], [7.668, -30.743, 23.936], [4.03, -28.628, 25.37], [4.03, -26.541, 26.811], [5.848, -27.572, 23.914], [2.208, -25.481, 25.402], [2.21, -23.369, 26.801], [4.024, -24.446, 23.926], [0.39, -22.331, 25.374], [0.407, -20.228, 26.786], [2.207, -21.296, 23.895], [-1.42, -19.182, 25.377], [-1.412, -17.121, 26.859], [0.387, -18.099, 23.935], [9.475, -31.766, 25.424], [9.476, -29.652, 26.814], [11.274, -30.732, 23.933], [7.661, -28.626, 25.372], [7.635, -26.554, 26.834], [9.484, -27.544, 23.951], [5.841, -25.486, 25.391], [5.798, -23.403, 26.838], [7.693, -24.414, 24.006], [4.024, -22.339, 25.362], [4.009, -20.244, 26.79], [5.889, -21.304, 23.968], [2.214, -19.187, 25.344], [2.244, -17.119, 26.816], [4.051, -18.137, 23.914], [0.403, -16.041, 25.458], [0.433, -13.97, 26.934], [2.19, -14.963, 23.996], [-1.42, -12.896, 25.578], [-1.42, -10.773, 26.97], [0.364, -11.85, 24.101], [9.479, -25.484, 25.47], [9.451, -23.413, 26.941], [11.296, -24.388, 24.07], [7.657, -22.343, 25.493], [7.618, -20.231, 26.899], [9.505, -21.294, 24.108], [5.846, -19.194, 25.401], [5.844, -17.087, 26.815], [7.7, -18.172, 23.996], [-0.008, -0.018, 20.851], [-0.893, -7.842, 20.853], [1.823, -4.196, 20.866], [0.919, -12.068, 20.843], [3.636, -8.384, 20.861], [6.34, -4.718, 20.863], [2.734, -16.279, 20.866], [5.456, -12.591, 20.867], [8.146, -8.91, 20.866], [7.26, -16.776, 20.867], [9.993, -13.104, 20.873], [9.066, -20.97, 20.839], [8.447, -6.295, 19.287], [7.579, -14.156, 19.296], [10.265, -10.484, 19.295], [9.392, -18.33, 19.295], [12.116, -14.652, 19.287], [2.128, -1.582, 19.288], [-1.52, -13.119, 19.29], [1.218, -9.431, 19.286], [3.928, -5.766, 19.282], [3.046, -13.661, 19.294], [5.735, -9.973, 19.287], [4.854, -17.839, 19.286], [10.597, -7.866, 16.78], [9.689, -15.732, 16.78], [-0.303, -2.622, 16.78], [-1.211, -10.488, 16.78], [1.514, -6.817, 16.78], [4.239, -3.146, 16.78], [0.606, -14.684, 16.78], [3.33, -11.013, 16.78], [6.055, -7.342, 16.78], [5.147, -15.208, 16.78], [7.872, -11.537, 16.78], [6.964, -19.403, 16.78], [6.358, -4.72, 15.209], [5.45, -12.586, 15.209], [8.175, -8.915, 15.209], [7.266, -16.781, 15.209], [9.991, -13.11, 15.209], [0.0, 0.0, 15.209], [9.083, -20.976, 15.209], [-0.908, -7.866, 15.209], [1.817, -4.195, 15.209], [0.908, -12.062, 15.209], [3.633, -8.391, 15.209], [2.725, -16.257, 15.209], [8.478, -6.293, 12.706], [7.569, -14.159, 12.706], [10.294, -10.488, 12.706], [9.386, -18.354, 12.706], [12.111, -14.684, 12.706], [2.119, -1.573, 12.706], [-1.514, -13.11, 12.706], [1.211, -9.439, 12.706], [3.936, -5.768, 12.706], [3.028, -13.635, 12.706], [5.753, -9.964, 12.706], [4.844, -17.83, 12.706], [4.239, -3.146, 11.136], [3.33, -11.013, 11.136], [6.055, -7.342, 11.136], [5.147, -15.208, 11.136], [7.872, -11.537, 11.136], [10.597, -7.866, 11.136], [6.964, -19.403, 11.136], [9.689, -15.732, 11.136], [12.414, -12.062, 11.136], [11.505, -19.928, 11.136], [1.514, -6.817, 11.136], [0.606, -14.684, 11.136], [6.358, -4.72, 8.586], [5.45, -12.586, 8.586], [8.175, -8.915, 8.586], [7.266, -16.781, 8.586], [9.991, -13.11, 8.586], [0.0, 0.0, 8.586], [9.083, -20.976, 8.586], [-0.908, -7.866, 8.586], [1.817, -4.195, 8.586], [0.908, -12.062, 8.586], [3.633, -8.391, 8.586], [2.725, -16.257, 8.586], [2.119, -1.573, 7.0], [1.211, -9.439, 7.0], [3.936, -5.768, 7.0], [3.028, -13.635, 7.0], [5.753, -9.964, 7.0], [8.478, -6.293, 7.0], [4.844, -17.83, 7.0], [7.569, -14.159, 7.0], [10.294, -10.488, 7.0], [9.386, -18.354, 7.0], [12.111, -14.684, 7.0], [11.202, -22.55, 7.0]]}, "structure_after_dft": {"cell_A": [[-1.817, -15.732, 0.0], [12.716, -9.439, 0.0], [0.0, 0.0, 33.97]], "symbols": ["Hf", "S", "S", "Hf", "S", "S", "Hf", "S", "S", "Hf", "S", "S", "Hf", "S", "S", "Hf", "S", "S", "Hf", "S", "S", "Hf", "S", "S", "Hf", "S", "S", "Hf", "S", "S", "Hf", "S", "S", "Hf", "S", "S", "Hf", "S", "S", "Hf", "S", "S", "Hf", "S", "S", "Hf", "S", "S", "Hf", "S", "S", "Hf", "S", "S", "Hf", "S", "S", "Bi", "Bi", "Bi", "Bi", "Bi", "Bi", "Bi", "Bi", "Bi", "Bi", "Bi", "Bi", "Bi", "Bi", "Bi", "Bi", "Bi", "Bi", "Bi", "Bi", "Bi", "Bi", "Bi", "Bi", "Bi", "Bi", "Bi", "Bi", "Bi", "Bi", "Bi", "Bi", "Bi", "Bi", "Bi", "Bi", "Bi", "Bi", "Bi", "Bi", "Bi", "Bi", "Bi", "Bi", "Bi", "Bi", "Bi", "Bi", "Bi", "Bi", "Bi", "Bi", "Bi", "Bi", "Bi", "Bi", "Bi", "Bi", "Bi", "Bi", "Bi", "Bi", "Bi", "Bi", "Bi", "Bi", "Bi", "Bi", "Bi", "Bi", "Bi", "Bi", "Bi", "Bi", "Bi", "Bi", "Bi", "Bi", "Bi", "Bi", "Bi", "Bi", "Bi", "Bi", "Bi", "Bi", "Bi", "Bi", "Bi", "Bi", "Bi", "Bi", "Bi", "Bi", "Bi", "Bi"], "positions_A": [[2.214, -31.769, 25.398], [2.251, -29.683, 26.848], [4.028, -30.729, 23.922], [0.396, -28.618, 25.487], [0.43, -26.512, 26.903], [2.173, -27.576, 23.965], [-1.424, -25.476, 25.508], [-1.408, -23.34, 26.874], [0.36, -24.455, 23.98], [7.661, -34.924, 25.516], [7.65, -32.783, 26.878], [9.473, -33.906, 24.038], [5.846, -31.775, 25.399], [5.848, -29.666, 26.808], [7.672, -30.744, 23.934], [4.03, -28.623, 25.378], [4.038, -26.536, 26.823], [5.85, -27.566, 23.912], [2.212, -25.476, 25.413], [2.217, -23.368, 26.822], [4.029, -24.437, 23.93], [0.396, -22.331, 25.388], [0.407, -20.23, 26.808], [2.212, -21.291, 23.906], [-1.417, -19.185, 25.39], [-1.412, -17.119, 26.871], [0.392, -18.102, 23.94], [9.478, -31.774, 25.43], [9.476, -29.658, 26.824], [11.283, -30.733, 23.937], [7.666, -28.626, 25.376], [7.644, -26.552, 26.841], [9.493, -27.543, 23.947], [5.851, -25.479, 25.399], [5.813, -23.397, 26.852], [7.698, -24.408, 23.998], [4.032, -22.333, 25.38], [4.014, -20.239, 26.814], [5.888, -21.296, 23.969], [2.216, -19.186, 25.363], [2.237, -17.112, 26.836], [4.046, -18.134, 23.924], [0.402, -16.036, 25.46], [0.426, -13.964, 26.94], [2.191, -14.96, 23.993], [-1.416, -12.892, 25.561], [-1.418, -10.775, 26.968], [0.37, -11.845, 24.08], [9.488, -25.479, 25.469], [9.46, -23.406, 26.944], [11.302, -24.389, 24.053], [7.668, -22.336, 25.49], [7.627, -20.227, 26.908], [9.507, -21.291, 24.084], [5.848, -19.189, 25.413], [5.845, -17.082, 26.831], [7.696, -18.17, 23.986], [-0.006, -0.025, 20.797], [-0.883, -7.827, 20.807], [1.83, -4.194, 20.815], [0.936, -12.064, 20.791], [3.655, -8.373, 20.813], [6.339, -4.706, 20.815], [2.74, -16.282, 20.814], [5.47, -12.591, 20.823], [8.147, -8.914, 20.814], [7.267, -16.757, 20.817], [9.99, -13.1, 20.823], [9.065, -20.959, 20.788], [8.444, -6.29, 19.211], [7.582, -14.148, 19.204], [10.268, -10.486, 19.211], [9.398, -18.317, 19.219], [12.12, -14.645, 19.204], [2.135, -1.584, 19.203], [-1.514, -13.116, 19.223], [1.232, -9.419, 19.215], [3.936, -5.759, 19.194], [3.061, -13.66, 19.216], [5.741, -9.974, 19.205], [4.862, -17.833, 19.202], [10.597, -7.866, 16.744], [9.689, -15.732, 16.744], [-0.303, -2.622, 16.744], [-1.211, -10.488, 16.744], [1.514, -6.817, 16.744], [4.239, -3.146, 16.744], [0.606, -14.684, 16.744], [3.33, -11.013, 16.744], [6.055, -7.342, 16.744], [5.147, -15.208, 16.744], [7.872, -11.537, 16.744], [6.964, -19.403, 16.744], [6.358, -4.72, 15.164], [5.45, -12.586, 15.164], [8.175, -8.915, 15.164], [7.266, -16.781, 15.164], [9.991, -13.11, 15.164], [0.0, 0.0, 15.164], [9.083, -20.976, 15.164], [-0.908, -7.866, 15.164], [1.817, -4.195, 15.164], [0.908, -12.062, 15.164], [3.633, -8.391, 15.164], [2.725, -16.257, 15.164], [8.478, -6.293, 12.72], [7.569, -14.159, 12.72], [10.294, -10.488, 12.72], [9.386, -18.354, 12.72], [12.111, -14.684, 12.72], [2.119, -1.573, 12.72], [-1.514, -13.11, 12.72], [1.211, -9.439, 12.72], [3.936, -5.768, 12.72], [3.028, -13.635, 12.72], [5.753, -9.964, 12.72], [4.844, -17.83, 12.72], [4.239, -3.146, 11.139], [3.33, -11.013, 11.139], [6.055, -7.342, 11.139], [5.147, -15.208, 11.139], [7.872, -11.537, 11.139], [10.597, -7.866, 11.139], [6.964, -19.403, 11.139], [9.689, -15.732, 11.139], [12.414, -12.062, 11.139], [11.505, -19.928, 11.139], [1.514, -6.817, 11.139], [0.606, -14.684, 11.139], [6.358, -4.72, 8.687], [5.45, -12.586, 8.687], [8.175, -8.915, 8.687], [7.266, -16.781, 8.687], [9.991, -13.11, 8.687], [0.0, 0.0, 8.687], [9.083, -20.976, 8.687], [-0.908, -7.866, 8.687], [1.817, -4.195, 8.687], [0.908, -12.062, 8.687], [3.633, -8.391, 8.687], [2.725, -16.257, 8.687], [2.119, -1.573, 7.088], [1.211, -9.439, 7.088], [3.936, -5.768, 7.088], [3.028, -13.635, 7.088], [5.753, -9.964, 7.088], [8.478, -6.293, 7.088], [4.844, -17.83, 7.088], [7.569, -14.159, 7.088], [10.294, -10.488, 7.088], [9.386, -18.354, 7.088], [12.111, -14.684, 7.088], [11.202, -22.55, 7.088]]}}], "notes_on_the_results": {"notes": ["in the slab's own method the sheet's conduction edge lies at +0.04 eV from the Fermi level, so with 0.1 eV of smearing electrons enter that band and hold the Fermi level there; the electron barrier uses HSE06's edge with its spin–orbit shift, which lies at +0.19 eV from that one"]}, "run_times": ["starting structure from the learned potential PET-MAD, 2 runs (129 to 153 atoms): 33 to 41 s each on 16 vCPUs (AMD EPYC).", "r²SCAN+rVV10 relaxation in our DFT code, 2 runs (129 to 153 atoms): 525 to 867 s each on 60 vCPUs (AMD EPYC).", "r²SCAN+rVV10 single point in our DFT code, 2 runs (129 to 153 atoms): 189 to 284 s each on 60 vCPUs (AMD EPYC).", "r²SCAN+rVV10 single points on the whole and its two parts in our DFT code, 2 runs (129 to 153 atoms): 400 to 650 s each on 60 vCPUs (AMD EPYC)."]}